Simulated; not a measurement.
{"step": "SiH* → H* + Si*", "covered_by": "SiCl*, 7 in the cell, or 7.0 a nm²", "face": "Rh(111)", "about": "Part of a network of reactions for the thermal atomic layer deposition of Rh on itself. The slab was cut from the crystal at rev-vdW-DF2's lattice (a = 3.811 Å), and is 6.6 Å thick, with its lowest 50% of atoms held. In rev-vdW-DF2's tests of this slab with Cl, CO and an adatom, a finer k-mesh than the energies' moved an energy of adsorption by up to 0.01 eV (0.6%), a wider cell (where the site was the same) by 0.04 eV (2.1%), and more held layers by 0.06 eV (3.0%), where the percentages are of those energies' mean size. The clean slab has no moment in rev-vdW-DF2, but r²SCAN+rVV10 has a magnetic state that is 3 meV an atom lower, which isn't used.", "method": "Plane-wave PAW DFT in our DFT code. rev-vdW-DF2 made the structures and vibrations, from starts that learned potentials proposed, and r²SCAN+rVV10, optB88-vdW and RPBE are single points on those structures. optB88-vdW is close kin to rev-vdW-DF2, so their agreement shows little. RPBE has no dispersion, so it binds large fragments too weakly, to the slab and to each other. A star marks what is adsorbed. Energies are electronic, with no zero-point energy unless they say so. PET-MAD ran with D3 dispersion. The slab is Rh64, with its lowest 32 atoms held, in a cell of 1.01 nm² by 22.5 Å, with a dipole correction. Its k-mesh is 2×2 shifted for structures and 3×3 shifted for energies, which are extrapolated from a Gaussian smearing of 0.2 eV. Each energy had a search for lower electronic states. rev-vdW-DF2's also tested for a magnet, and the other methods have spin only where it found one. In a bond or a structure the slab's atoms are marked (s) and the layer's (l), and z is from the slab's highest atom under the layer alone. Atoms count as bonded within 1.22 times the sum of their covalent radii plus 0.1 Å, and hollows of different stacking aren't told apart. Wavenumbers are with the slab held still, so by the reduced mass the stretch of a bond to one of its atoms is too low, by up to about half where that atom is much the lighter. The layer is held still too, so the stretch of a heavy atom's bond to one of its light atoms can be several times too low. The layer's copies are spectators, and whatever the equation names is added to them. Every structure has that same count, which stay whole on the slab but are arranged anew, and its energy is taken against the layer alone, as its own search arranged it, which needn't be the lowest way. What is added can squeeze the spectators into the rest of a small cell, which can cost more than on a wide face at this coverage. Only a metal atom that is added, bare or in a complex, may bond to spectators, and not if one of its ligands is their like. Any other bond to one counts as another species, and so as another step. Whether such a layer would form, or last at a process's temperature, isn't tested here. Each reactant and product is at its lowest found, in a cell of its own with the whole layer.", "the_layer_alone_in_rev-vdW-DF2": {"copies_by_their_bonds": {"Si to 3 Rh": 7}}, "search": "The learned potential PET-MAD began 18 scans and 40 guesses with the bonds half made, tried tops in 64 further arrangements of the spectators, and refined the lowest. DFT tried 2 of its lowest paths, and a lower one may exist. Moves between sites, of the spectators too, are taken to be faster than the step.", "known_errors": ["Against 15 barriers of small molecules on Ru, Rh, Ir and NiAl, derived from measurements (three are those of functionals that match molecular beams, one of them RPBE), the mean absolute error was 0.41 eV (46% of the mean size) in rev-vdW-DF2, 0.50 (55%) in r²SCAN+rVV10, 0.35 (39%) in optB88-vdW and 0.16 (18%) in RPBE. On average rev-vdW-DF2 put the 7 from the gas 0.56 eV (77%) too low, the 5 splittings on the surface 0.29 eV (31%) too low and the 3 recombinations 0.28 eV (22%) too high. In rev-vdW-DF2, 29 differences between them of over 0.2 eV (0.87 on average) were 58% off, and 86% had the right sign. So rev-vdW-DF2 missed our pass mark (0.2 eV and 25%, with differences under 50% off and 85% right in sign). RPBE met it. Trends between faces are barely tested. No measured case had a halogen, a precursor or a large ligand, or was on Mo or a silicide.", "That check is of clean faces. Among spectators only two values were checked, water's binding among O on Ru and CO's barrier to burning among O on Rh (with 0.44 of a layer, against the measured 0.5), and the mean absolute error was 0.18 eV (20% of the mean size) in rev-vdW-DF2, 0.33 (37%) in r²SCAN+rVV10, 0.18 (21%) in optB88-vdW and 0.27 (30%) in RPBE. These are too few for a pass.", "A lower arrangement may exist. A fragment that is no step's reactant has seldom had such a start.", "Of 161 random states and tops on covered faces, a search twice as long from another seed found one lower by over 0.1 eV for 29 (18%), by 1.12 eV at most, and only a higher one for 25. It found one for 1 of the 2 that had none.", "In 14 random cases with no spin in the narrower cells, VASP's r²SCAN+rVV10 gave the saddles' heights over their two ends within 0.008 eV of this program's on average (1.0% of their mean size), and 0.04 eV at worst."], "outcome": "The top is a saddle that was converged on DFT's forces, with a negative curvature along its mode. DFT relaxations from its two sides gave the structures before and after it. Those could stop at 0.05 eV/Å, so either may be a shelf and no true minimum.", "top_above_the_reactants_eV": {"covered": {"r²SCAN+rVV10": 1.02, "optB88-vdW": 0.98, "RPBE": 1.05}, "clean": {"rev-vdW-DF2": 0.56, "r²SCAN+rVV10": 0.59, "optB88-vdW": 0.58, "RPBE": 0.62}}, "top_above_the_products_eV": {"covered": {"r²SCAN+rVV10": 1.01, "optB88-vdW": 0.85, "RPBE": 0.84}, "clean": {"rev-vdW-DF2": 0.72, "r²SCAN+rVV10": 0.76, "optB88-vdW": 0.68, "RPBE": 0.65}}, "reaction_energy_eV": {"covered": {"rev-vdW-DF2": 0.03, "r²SCAN+rVV10": 0.02, "optB88-vdW": 0.13, "RPBE": 0.21, "range": "0.19 eV, of values near zero (0.11 eV without RPBE)", "signs": "too near zero to tell"}, "clean": {"rev-vdW-DF2": -0.16, "r²SCAN+rVV10": -0.17, "optB88-vdW": -0.1, "RPBE": -0.03}}, "rise_of_the_top_from_the_clean_face_eV": {"optB88-vdW": 0.52, "RPBE": 0.75, "signs": "agree"}, "rates": {"about": "By transition-state theory, at kT/h over the highest in free energy of the top and the two sides, with no tunnelling, diffusion or count of equivalent paths. Where two fragments meet, a constant is per site, and is to be multiplied by both coverages. The adsorbate's atoms vibrate harmonically on a rigid slab, with imaginary modes and those under 50 cm⁻¹ raised to that, which understates the entropy of what is loosely bound. They leave out the layer's own vibrations and the entropy of its arrangements.", "°C": [200, 300, 400], "forward": {"rev-vdW-DF2_zero_point_change_to_the_top_eV": -0.07, "rev-vdW-DF2_prefactor_over_the_top_at_300_°C_per_s": "1.4e+13", "log10_rate_constant_per_s": {"rev-vdW-DF2": [4.0, 5.6, 6.8], "r²SCAN+rVV10": [2.9, 4.7, 6.0], "optB88-vdW": [3.3, 5.1, 6.3], "RPBE": [2.6, 4.5, 5.8], "range": [1.4, 1.1, 1.0], "range_without_RPBE": [1.1, 0.9, 0.8]}}, "backward": {"rev-vdW-DF2_zero_point_change_to_the_top_eV": -0.02, "rev-vdW-DF2_prefactor_over_the_top_at_300_°C_per_s": "1.2e+13", "log10_rate_constant_per_s": {"rev-vdW-DF2": [3.8, 5.4, 6.6], "r²SCAN+rVV10": [2.5, 4.4, 5.8], "optB88-vdW": [4.2, 5.8, 6.9], "RPBE": [4.3, 5.9, 7.0], "range": [1.8, 1.5, 1.2], "range_without_RPBE": [1.7, 1.4, 1.1]}}}, "in_rev-vdW-DF2": {"apart": {"SiH*": "Si to 3 Rh", "H*": "H to 3 Rh", "Si*": "Si to 3 Rh"}, "along_the_path": {"before": {"eV_against_the_top_on_the_structures_mesh": -0.04, "parting_Si1–H2_Å": 1.78, "bonded": "Si to 3 Rh; H to 1 Rh"}, "top": {"eV_against_the_top_on_the_structures_mesh": 0.0, "parting_Si1–H2_Å": 2.04, "bonded": "Si to 3 Rh; H to 1 Rh"}, "after": {"eV_against_the_top_on_the_structures_mesh": -0.26, "parting_Si1–H2_Å": 2.87, "bonded": "Si to 3 Rh; H to 3 Rh"}}, "at_the_top": {"bonds_to_the_slab_Å": {"Si1–Rh(s)": [2.32, 2.38, 2.39], "H2–Rh(s)": [1.61]}, "bader_charge_e": 0.68, "bader_charges_e": {"Si1": 0.78, "H2": -0.1}, "work_function_eV": {"the_layer_alone": 5.13, "with_it": 5.0}, "wavenumbers_cm-1": "414i 183 207 327 452 1790", "to_the_nearest_spectators_Å": ["H2–Si(l) 2.70", "Si1–Si(l) 3.22", "H2–Si(l) 3.22"], "structure_Å": "Si1 0.00 0.00 1.60; H2 -0.87 -1.82 1.27; Rh(s) -0.14 -1.62 -0.15; Rh(s) -1.44 0.70 -0.16; Rh(s) 1.22 0.70 -0.25; Si(l) -0.25 -4.43 1.51; Si(l) -2.90 1.40 1.48; Si(l) -4.04 -2.33 1.51"}}, "notes": ["On the clean face, the saddle's mode hardly changes the reacting Si–H distance, so it's mainly another motion, such as a turn, a slide or an approach to the slab."], "run_times": ["a search for a fragment's layers with the learned potential PET-MAD (86 atoms): 1,353 s on 16 vCPUs (AMD EPYC).", "anneals by molecular dynamics, and relaxations with a learned potential, and not DFT (78 atoms): 137 s on one shared H100.", "relaxations with a learned potential, and not DFT (78 atoms): 1 s on one shared H100.", "rev-vdW-DF2 relaxation of a slab in our DFT code, 5 runs (78 atoms): 43 to 225 s each on 16 vCPUs (AMD EPYC, Intel Xeon).", "rev-vdW-DF2 single point on a slab in our DFT code, with a search for lower electronic states, 4 runs (78 to 80 atoms): 22 to 416 s each on 16 vCPUs (AMD EPYC, Intel Xeon).", "a search for a fragment's poses with the learned potential PET-MAD (66 atoms): 64 s on 16 vCPUs (AMD EPYC).", "a search for a step's saddles with the learned potential PET-MAD, 2 runs (66 to 80 atoms): 461 to 1,452 s each on 16 vCPUs (AMD EPYC).", "a search for a fragment's poses among spectators with the learned potential PET-MAD (80 atoms): 273 s on 16 vCPUs (AMD EPYC).", "rev-vdW-DF2 search for a saddle and its ends in our DFT code, with the learned potential PET-MAD choosing the steps (80 atoms): 311 s on 16 vCPUs (AMD EPYC).", "r²SCAN+rVV10 single point on a slab in our DFT code, with a search for lower electronic states, 2 runs (78 to 80 atoms): 194 to 440 s each on 16 vCPUs (AMD EPYC, Intel Xeon).", "optB88-vdW single point on a slab in our DFT code, with a search for lower electronic states, 2 runs (78 to 80 atoms): 57 to 64 s each on 16 vCPUs (AMD EPYC).", "RPBE single point on a slab in our DFT code, with a search for lower electronic states, 2 runs (78 to 80 atoms): 38 to 50 s each on 16 vCPUs (AMD EPYC, Intel Xeon).", "rev-vdW-DF2 force constants of an adsorbate by finite differences in our DFT code (80 atoms): 473 s on 16 vCPUs (Intel Xeon)."]}